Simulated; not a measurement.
{"formula": "HfSiO4", "space_group": "I4_1/amd", "property": "a dopant's or impurity's charge states, levels and formation energy", "of": {"defect": "V on Si's site"}, "series": ["Guests on Si's site in HfSiO4 (I4_1/amd)", "V on Si's site in different crystals"], "results": {"r²SCAN": {"method": {"name": "r²SCAN supercell at one k-point, searched from several starting structures in PBEsol, corrected for its size, and set against HSE06's band edges, with the energies of the states that are stable or nearly so from a larger supercell of 252 atoms", "program": "VASP 6.6.1 for the supercells and the alignment of the band edges, and our DFT code for the host's permittivities, gap in HSE06 and competing phases, with our own scripts for the search, the relaxations and the size correction", "known_error": "Any that it didn't find in the gap (8) count as at its edge. That missed our pass mark, since it often mistook the change from one guest to another. As it's run here, 30 levels of 3d metals were 0.19 eV from measured ones on average, or 22% of their mean depth, and mostly too high. Any that it didn't find in the gap (1) count as at its edge. The tests of the method as it's run here weren't blind: the calculation, and our rules for which values count, were refined after results on those cases had been seen, though nothing was fitted to them. With earlier builds and no larger supercell, a blind test passed our mark on 28 levels of Ti to Cu, nearly all in tetrahedral semiconductors, whose depths were 0.18 eV from measured ones on average (21% of the mean depth), though both in gaps of over 3.5 eV were 0.8 eV too high. Formation energies were checked only for 8 interstitial 3d metals in Si, and were 0.43 eV (16%) from measured ones on average, and mostly too low.", "formation_energies": "They are VASP's, all lowered by 0.13 eV, which is our DFT code's difference from it on single points at a charge of 0, each with its own elements. That is because VASP's PAW files here are lighter. At a charge of −2 the shifted energy still lies about 0.19 eV below our DFT code's."}, "values": {"host_band_gap_in_HSE06_eV": 7.25, "stable_charges": [1, 0, -1, -2], "transition_levels": [{"charges": "+1/0", "above_valence_band_eV": 3.52, "below_conduction_band_eV": 3.72}, {"charges": "0/-1", "above_valence_band_eV": 4.39, "below_conduction_band_eV": 2.85}, {"charges": "-1/-2", "above_valence_band_eV": 6.54, "below_conduction_band_eV": 0.7}], "formation_energy_with_fermi_level_at_valence_band_top_eV": {"+1": -2.6, "0": 0.92, "-1": 5.31, "-2": 11.85}, "formation_energy_with_fermi_level_in_mid_gap_eV": 0.92, "growth_for_these_energies": {"favours_the_defect": "most", "chemical_potentials_from_elements_at_0_K_eV": {"V": -4.16, "Si": -5.52}, "in_equilibrium_with": ["solid VO₂ (structure from our own calculations)", "solid HfO₂ from the Materials Project"]}, "unpaired_electrons": {"+1": 0, "0": 1, "-1": 2, "-2": 3}, "capture_of_a_carrier": {"charge_before": 1, "captures": "electron", "zero_phonon_line_eV": 3.72, "relaxation_energy_eV": 1.11, "mean_phonon_energy_meV": 91, "huang_rhys_factor": 12.2, "classical_barrier_to_nonradiative_capture_eV": 1.53, "emission_peak_if_radiative_eV": 2.61, "emission_width_at_300_K_eV": 0.77}}, "bader_charges": {"method": "Bader's partition of r²SCAN's density in our DFT code, on VASP's structures and spins, in units of e. They are usually much smaller than formal charges.", "by_the_cell's_charge": {"+1": {"guest": 2.28, "atom_that_it_replaces": 3.32, "nearest_neighbours": [{"element": "O", "count": 4, "mean_charge": -1.11, "in_the_perfect_crystal": -1.53}]}, "0": {"guest": 2.1, "atom_that_it_replaces": 3.32, "nearest_neighbours": [{"element": "O", "count": 4, "mean_charge": -1.21, "in_the_perfect_crystal": -1.53}]}, "−1": {"guest": 1.85, "atom_that_it_replaces": 3.32, "nearest_neighbours": [{"element": "O", "count": 4, "mean_charge": -1.28, "in_the_perfect_crystal": -1.53}]}, "−2": {"guest": 1.51, "atom_that_it_replaces": 3.32, "nearest_neighbours": [{"element": "O", "count": 4, "mean_charge": -1.31, "in_the_perfect_crystal": -1.53}]}}}, "second_code": {"method": "Our DFT code repeated the stable states in r²SCAN as single points on VASP's structures and spins, with its own PAW files and its own energies of the elements. It then searched each for a lower electronic state, with the spin free and the atoms held. The structures, the band edges, any change in a larger supercell and any hydrogen-like estimate are taken from the first calculation, so those aren't checked.", "levels_above_valence_band": {"(+1/0)": {"VASP_eV": 3.52, "dft_eV": 3.63, "difference_as_percent_of_the_gap": 1.5}, "(0/−1)": {"VASP_eV": 4.39, "dft_eV": 4.5, "difference_as_percent_of_the_gap": 1.5}, "(−1/−2)": {"VASP_eV": 6.54, "dft_eV": 6.62, "difference_as_percent_of_the_gap": 1.2}}, "formation_energy_from_the_elements_in_mid_gap": {"VASP_eV": 2.41, "dft_eV": 2.28, "difference_as_percent": -5.5}, "search_by_charge": {"+1": "It found no state more than 0.05 eV lower.", "0": "It found no state more than 0.05 eV lower.", "−1": "It found no state more than 0.05 eV lower.", "−2": "It found no state more than 0.05 eV lower."}}, "g0w0": {"method": "Our DFT code ran G₀W₀ from r²SCAN, without spin–orbit coupling, on the host's own cell, with a k-mesh of 3×3×3, and on the defect's closed shells, with the supercell's 96 sites and one k-point. A closed shell's quasiparticle gives the level with the atoms held, and our own code corrects that for the cell's size, taking its charge as a point. VASP's energy of the relaxation that follows is added where an electron leaves, and subtracted where one arrives. A level that takes several electrons at once is the mean of its steps. These levels weren't converged in the cell's size or checked against measurements, and a d or f level can depend strongly on the functional from which G₀W₀ starts.", "host's_gap_eV": 8.12, "levels": {"(+1/0)": {"r²SCAN's_level_as_percent_of_HSE06's_gap": 49, "G₀W₀'s_level_above_its_valence_band_eV": 3.72, "as_percent_of_its_gap": 46, "steps": [{"from_charge": 1, "to_charge": 0, "G₀W₀'s_level_with_the_atoms_held_eV": 4.83, "r²SCAN's_relaxation_energy_eV": 1.11}]}}}}, "HSE06": {"method": {"name": "HSE06 supercell at one k-point, with the atoms relaxed from where r²SCAN left them after a search in PBEsol, and corrected for its size, with r²SCAN's changes of energy in a larger supercell of 252 atoms", "program": "Our DFT code, after the semilocal runs in VASP 6.6.1, with our own scripts for the search, the relaxations and the size correction", "known_error": "Any that it didn't find in the gap (7) count as at its edge. That missed our pass mark, since it often mistook the change from one guest to another. As it's run here, 30 levels of 3d metals were 0.18 eV from measured ones on average, or 21% of their mean depth. Any that it didn't find in the gap (5) count as at its edge. The tests of the method as it's run here weren't blind: the calculation, and our rules for which values count, were refined after results on those cases had been seen, though nothing was fitted to them."}, "values": {"host_band_gap_eV": 7.25, "stable_charges": [1, 0, -1, -2], "transition_levels": [{"charges": "+1/0", "above_valence_band_eV": 3.22, "below_conduction_band_eV": 4.02}, {"charges": "0/-1", "above_valence_band_eV": 4.25, "below_conduction_band_eV": 2.99}, {"charges": "-1/-2", "above_valence_band_eV": 6.58, "below_conduction_band_eV": 0.66}]}}, "DD-RSH-CAM": {"method": {"name": "DD-RSH-CAM supercell at one k-point, with the atoms relaxed from where r²SCAN left them after a search in PBEsol, and corrected for its size, with r²SCAN's changes of energy in a larger supercell of 252 atoms", "program": "Our DFT code, after the semilocal runs in VASP 6.6.1, with our own scripts for the search, the relaxations and the size correction", "known_error": "As it's run here, against 42 measured levels of 3d metals on a site (19 in Si or Ge), this method was 0.23 eV off on average, or 19% of the gap (89% at worst), where guessing mid-gap is 24% off. Any that it didn't find in the gap (7) count as at its edge. That missed our pass mark, since it often mistook the change from one guest to another. It gave no value for 3 more. As it's run here, 27 levels of 3d metals were 0.44 eV from measured ones on average, or 51% of their mean depth. We count that as a miss. Any that it didn't find in the gap (7) count as at its edge. It gave no value for 3 more, which may be the harder ones. The tests of the method as it's run here weren't blind: the calculation, and our rules for which values count, were refined after results on those cases had been seen, though nothing was fitted to them."}, "values": {"host_band_gap_eV": 8.89, "stable_charges": [1, 0, -1, -2, -3], "transition_levels": [{"charges": "+1/0", "above_valence_band_eV": 3.58, "below_conduction_band_eV": 5.32}, {"charges": "0/-1", "above_valence_band_eV": 4.71, "below_conduction_band_eV": 4.18}, {"charges": "-1/-2", "above_valence_band_eV": 7.6, "below_conduction_band_eV": 1.29}, {"charges": "-2/-3", "above_valence_band_eV": 8.64, "below_conduction_band_eV": 0.26}], "capture_of_a_carrier": {"charge_before": -1, "captures": "hole", "zero_phonon_line_eV": 4.71, "relaxation_energy_eV": 1.25, "mean_phonon_energy_meV": 98, "huang_rhys_factor": 12.7, "classical_barrier_to_nonradiative_capture_eV": 2.39, "emission_peak_if_radiative_eV": 3.46, "emission_width_at_300_K_eV": 0.84}}}}, "formation_energy_from_the_elements_in_mid_gap": {"about": "The guest comes from its element at 0 K, and any atom that it replaces returns to its own, so no compound limits their chemical potentials. The Fermi level is in the middle of HSE06's gap, and each method has its own lowest charge there. The elements have r²SCAN's structures and magnetic orders in each method, but for weak moments and moves worth under 0.05 eV, and any change that r²SCAN found in a larger supercell is added in each. Unless it's noted otherwise, the r²SCAN and rev-vdW-DF2 values are VASP's, shifted by our DFT code's difference from it on single points in r²SCAN. The HSE06 value comes from the same code and supercells as its levels, with no dispersion forces. The rev-vdW-DF2 value comes from single points in VASP on r²SCAN's structures and spins, at each charge within 0.5 eV of the lowest in r²SCAN. HSE06's and rev-vdW-DF2's formation energies haven't been checked against measurements. The charge in mid-gap is 0 in r²SCAN, 0 in HSE06, +1 in rev-vdW-DF2. HSE06's value rests on elemental V, and a hybrid is poorly suited to a metal with partly filled d bands.", "r²SCAN": {"program": "VASP, shifted towards our DFT code", "charge": 0, "energy_eV": 2.28}, "HSE06": {"program": "our DFT code", "charge": 0, "energy_eV": 1.82, "by_charge_with_fermi_level_at_valence_band_top_eV": {"+1": -1.4, "0": 1.82, "−1": 6.07, "−2": 12.66}}, "rev-vdW-DF2": {"program": "VASP, shifted towards our DFT code", "charge": 1, "energy_eV": 2.32}, "agreement": {"on_the_sign": "they agree", "spread_eV": 0.5, "spread_as_percent_of_the_mean_size": 23}}, "explaining_quantities": {"about": "These are for the first supercell, and the charges that came out stable, except those whose energy is only an estimate. Each functional relaxes from the last one's structure, and stops once it's predicted to gain under 8 meV more (16 in r²SCAN, after its first step), so distances may be a few hundredths of an Å off its own minimum, or still the last one's. One k-point can split bonds that should be equal, by as much as 6% for a soft centre in a narrow gap, and so a splitting of that size doesn't show a real distortion. A guest's move off its site may be false too. Orbitals are Kohn–Sham ones at the supercell's one k-point, which misses the band edges, and count from that functional's own valence-band top with no correction for the cell's charge, so they aren't transition levels. The nearest atoms needn't all be bonded.", "host_band_edges_on_r²SCAN's_structure_with_the_mean_potentials_aligned": {"r²SCAN": {"valence_band_top_eV": 0.0, "conduction_band_bottom_eV": 5.95}, "HSE06": {"valence_band_top_eV": -0.82, "conduction_band_bottom_eV": 6.43}}, "host_static_permittivity_in_r²SCAN_principal_values": [11.6, 11.6, 11.6], "r²SCAN": {"moments_and_shares": "within VASP's atomic spheres", "nearest_atoms_of_the_replaced_atom_Å": {"O": [1.63, 1.63, 1.63, 1.63]}, "by_charge": {"+1": {"nearest_atoms_Å": {"O": [1.7, 1.7, 1.7, 1.7]}, "guest_off_its_site_Å": 0.0, "largest_move_of_a_host_atom_Å": 0.08, "the_cell's_moment_μB": 0, "highest_filled_orbital": {"eV": -0.04, "percent_on_the_guest": 0}, "lowest_empty_orbital": {"eV": 3.0, "percent_on_the_guest": 76}}, "0": {"nearest_atoms_Å": {"O": [1.77, 1.77, 1.77, 1.77]}, "guest_off_its_site_Å": 0.0, "largest_move_of_a_host_atom_Å": 0.16, "the_cell's_moment_μB": 1, "moment_on_the_guest_μB": 0.91, "highest_filled_orbital": {"eV": 2.71, "percent_on_the_guest": 77}, "lowest_empty_orbital": {"eV": 3.39, "percent_on_the_guest": 78}}, "-1": {"nearest_atoms_Å": {"O": [1.84, 1.84, 1.84, 1.84]}, "guest_off_its_site_Å": 0.0, "largest_move_of_a_host_atom_Å": 0.23, "the_cell's_moment_μB": 2, "moment_on_the_guest_μB": 1.74, "highest_filled_orbital": {"eV": 3.45, "percent_on_the_guest": 82}, "lowest_empty_orbital": {"eV": 5.15, "percent_on_the_guest": 80}}, "-2": {"nearest_atoms_Å": {"O": [1.9, 1.9, 1.9, 1.9]}, "guest_off_its_site_Å": 0.0, "largest_move_of_a_host_atom_Å": 0.31, "the_cell's_moment_μB": 3, "moment_on_the_guest_μB": 2.39, "highest_filled_orbital": {"eV": 5.34, "percent_on_the_guest": 81}, "lowest_empty_orbital": {"eV": 5.97, "percent_on_the_guest": 0}}}}, "HSE06": {"moments_and_shares": "Hirshfeld's and Voronoi's, in our DFT code", "nearest_atoms_of_the_replaced_atom_Å": {"O": [1.62, 1.62, 1.62, 1.62]}, "by_charge": {"+1": {"nearest_atoms_Å": {"O": [1.67, 1.67, 1.67, 1.67]}, "guest_off_its_site_Å": 0.0, "largest_move_of_a_host_atom_Å": 0.08, "the_cell's_moment_μB": 0, "highest_filled_orbital": {"eV": -0.04, "percent_on_the_guest": 0}, "lowest_empty_orbital": {"eV": 4.64, "percent_on_the_guest": 67}}, "0": {"nearest_atoms_Å": {"O": [1.74, 1.74, 1.74, 1.74]}, "guest_off_its_site_Å": 0.0, "largest_move_of_a_host_atom_Å": 0.15, "the_cell's_moment_μB": 1, "moment_on_the_guest_μB": 0.87, "highest_filled_orbital": {"eV": 2.27, "percent_on_the_guest": 63}, "lowest_empty_orbital": {"eV": 5.19, "percent_on_the_guest": 69}}, "-1": {"nearest_atoms_Å": {"O": [1.82, 1.82, 1.82, 1.82]}, "guest_off_its_site_Å": 0.0, "largest_move_of_a_host_atom_Å": 0.22, "the_cell's_moment_μB": 2, "moment_on_the_guest_μB": 1.71, "highest_filled_orbital": {"eV": 3.22, "percent_on_the_guest": 72}, "lowest_empty_orbital": {"eV": 6.94, "percent_on_the_guest": 58}}, "-2": {"nearest_atoms_Å": {"O": [1.89, 1.89, 1.9, 1.9]}, "guest_off_its_site_Å": 0.0, "largest_move_of_a_host_atom_Å": 0.32, "the_cell's_moment_μB": 3, "moment_on_the_guest_μB": 2.48, "highest_filled_orbital": {"eV": 5.4, "percent_on_the_guest": 74}, "lowest_empty_orbital": {"eV": 7.24, "percent_on_the_guest": 0}}}}, "DD-RSH-CAM": {"moments_and_shares": "Hirshfeld's and Voronoi's, in our DFT code", "nearest_atoms_of_the_replaced_atom_Å": {"O": [1.61, 1.61, 1.61, 1.61]}, "by_charge": {"+1": {"nearest_atoms_Å": {"O": [1.66, 1.66, 1.66, 1.66]}, "guest_off_its_site_Å": 0.0, "largest_move_of_a_host_atom_Å": 0.07, "the_cell's_moment_μB": 0, "highest_filled_orbital": {"eV": -0.05, "percent_on_the_guest": 0}, "lowest_empty_orbital": {"eV": 6.42, "percent_on_the_guest": 65}}, "0": {"nearest_atoms_Å": {"O": [1.74, 1.74, 1.74, 1.74]}, "guest_off_its_site_Å": 0.0, "largest_move_of_a_host_atom_Å": 0.14, "the_cell's_moment_μB": 1, "moment_on_the_guest_μB": 0.89, "highest_filled_orbital": {"eV": 1.38, "percent_on_the_guest": 47}, "lowest_empty_orbital": {"eV": 7.04, "percent_on_the_guest": 69}}, "-1": {"nearest_atoms_Å": {"O": [1.82, 1.82, 1.82, 1.82]}, "guest_off_its_site_Å": 0.0, "largest_move_of_a_host_atom_Å": 0.23, "the_cell's_moment_μB": 2, "moment_on_the_guest_μB": 1.76, "highest_filled_orbital": {"eV": 2.22, "percent_on_the_guest": 68}, "lowest_empty_orbital": {"eV": 8.84, "percent_on_the_guest": 17}}, "-2": {"nearest_atoms_Å": {"O": [1.9, 1.9, 1.9, 1.9]}, "guest_off_its_site_Å": 0.0, "largest_move_of_a_host_atom_Å": 0.33, "the_cell's_moment_μB": 3, "moment_on_the_guest_μB": 2.57, "highest_filled_orbital": {"eV": 5.28, "percent_on_the_guest": 75}, "lowest_empty_orbital": {"eV": 8.87, "percent_on_the_guest": 0}}, "-3": {"nearest_atoms_Å": {"O": [1.9, 1.9, 1.92, 1.92]}, "guest_off_its_site_Å": 0.04, "largest_move_of_a_host_atom_Å": 0.36, "the_cell's_moment_μB": 4, "moment_on_the_guest_μB": 2.58, "highest_filled_orbital": {"eV": 6.98, "percent_on_the_guest": 0}, "lowest_empty_orbital": {"eV": 8.93, "percent_on_the_guest": 1}}}}}, "structure": {"host": {"relaxed_in": "r²SCAN", "relaxed_by": "our DFT code", "origin_choice": 2, "cell": {"a": 6.581, "c": 5.971}, "sites": [["Hf", "4a", 0, 0.75, 0.125], ["Si", "4b", 0, 0.25, 0.375], ["O", "16h", 0, 0.0654, 0.1948]], "starting_structure": "a measured one from the Crystallography Open Database"}, "defect_in_r²SCAN": {"supercell_vectors_Å": [[6.581, -6.581, 5.971], [6.581, 6.581, 5.971], [-6.581, -6.581, 5.971]], "the_16_nearest_atoms_from_the_guest_by_charge_Å": {"+1": [["O", 0.0, 1.28, -1.11], ["O", 1.28, -0.01, 1.12], ["O", -1.28, 0.0, 1.12], ["O", 0.0, -1.28, -1.12], ["Hf", 0.0, 0.0, 3.06], ["Hf", 0.0, 0.0, -3.06], ["O", 0.0, 2.05, 2.55], ["O", 2.05, 0.0, -2.55], ["O", -2.05, 0.0, -2.55], ["O", 0.0, -2.05, 2.55], ["O", 1.21, -3.29, 0.41], ["O", -3.29, 1.21, -0.41], ["O", 3.29, 1.21, -0.41], ["O", -3.29, -1.21, -0.41], ["O", -1.21, -3.29, 0.41], ["O", -1.21, 3.29, 0.41]], "0": [["O", 0.06, -1.29, -1.21], ["O", -0.06, 1.29, -1.2], ["O", 1.29, -0.06, 1.21], ["O", -1.29, 0.06, 1.21], ["Hf", 0.0, 0.0, -3.02], ["Hf", 0.0, 0.0, 3.03], ["O", 2.07, 0.01, -2.57], ["O", -2.07, -0.01, -2.57], ["O", 0.01, 2.07, 2.58], ["O", -0.01, -2.07, 2.58], ["O", 3.28, 1.21, -0.41], ["O", -3.28, -1.21, -0.41], ["O", 1.21, 3.28, 0.41], ["O", -1.21, -3.28, 0.41], ["O", -3.28, 1.21, -0.41], ["O", 1.22, -3.28, 0.41]], "-1": [["O", 0.0, -1.3, -1.3], ["O", 1.3, 0.0, 1.3], ["O", -1.31, 0.0, 1.29], ["O", 0.0, 1.3, -1.3], ["Hf", 0.0, 0.0, 3.01], ["Hf", 0.0, 0.0, -3.01], ["O", 2.09, 0.0, -2.59], ["O", 0.0, 2.09, 2.59], ["O", 0.0, -2.09, 2.59], ["O", -2.09, 0.0, -2.59], ["O", 3.27, 1.22, -0.41], ["O", 1.22, -3.27, 0.41], ["O", -3.27, 1.22, -0.41], ["O", 1.22, 3.27, 0.41], ["O", 3.27, -1.22, -0.41], ["O", -1.22, -3.27, 0.41]], "-2": [["O", 0.0, -1.3, -1.38], ["O", -1.3, 0.0, 1.38], ["O", 0.0, 1.31, -1.38], ["O", 1.31, 0.0, 1.38], ["Hf", 0.0, 0.0, 3.0], ["Hf", 0.0, 0.0, -3.0], ["O", 0.0, -2.1, 2.62], ["O", -2.11, 0.0, -2.62], ["O", 2.11, 0.0, -2.61], ["O", 0.0, 2.11, 2.61], ["O", -1.21, -3.25, 0.41], ["O", 1.22, -3.25, 0.41], ["O", -3.25, -1.21, -0.41], ["O", -3.25, 1.22, -0.41], ["O", 3.26, -1.21, -0.41], ["O", 3.26, 1.22, -0.41]]}}}, "notes": {"on all the methods": ["Charges from +1 to −3 were calculated, in a supercell of 96 atoms whose images lie 11.1 Å apart. There, at one mean-value k-point, away from Γ, VASP relaxed 41 defect structures with PBEsol, and then, with r²SCAN, the best at each charge that the defect held. A relaxation stops, often at its first step in the second functional, once it is predicted to gain under 4 meV more in the first or 8 meV in the second (16 after its first step), and that gain is counted. One that runs out of steps may have up to 50 meV left. The size correction (after Kumagai and Oba) uses a static permittivity of 11.6. Of the structures in PBEsol, 16 began from random distortions, at charges of +1, 0, −1 and −2. Where PBEsol left other forms near the best there, the lowest few were relaxed in r²SCAN too. That stage found no clearly lower state that is counted.", "Only the nearest neighbours are listed, so longer bonds may be left out.", "Every value leaves out spin–orbit coupling, which in r²SCAN hardly changes the host's gap.", "The host was relaxed with its symmetry kept. On a coarser k-mesh that both codes took, VASP's gap with the supercell's PAW files differs from our DFT code's in HSE06 by −0.108 eV (−1.5%), and in DD-RSH-CAM by −0.195 eV (−2.2%). The conduction-band bottom is set by our DFT code's gap, so depths below it from VASP's cells would change by as much against VASP's own.", "DD-RSH-CAM's share of exact exchange comes from the electronic permittivity in r²SCAN, and wasn't made self-consistent. Fitted to the screening in the random-phase approximation on r²SCAN's bands, its inverse range is 1.49 Å⁻¹.", "The search can still miss a lower structure. In 91 settled defects of a random sample, twelve further random starting structures at each charge that they held lowered the least energy at some Fermi level by over 0.1 eV in 11, in r²SCAN's first supercell. The median of those falls was 0.4 eV (17% of the gap), and the largest 1.9 eV. Counting unstable charges too, 27 of 424 states fell by over 0.1 eV. This record's values include no such further random structures.", "To scale any error here, 0.1 eV is 1.4% of this crystal's gap in HSE06. The tests and other runs of ours that the methods' notes cite mostly used earlier builds of the programs."], "on r²SCAN": ["Aligned by the mean electrostatic potential, HSE06's valence-band top lies 0.82 eV below r²SCAN's, and its conduction-band bottom 0.48 eV above r²SCAN's, whose gap is 5.95 eV with the supercell's settings. Unless it is said below, a deep level stays put while those edges move, so its depth changes by that edge's shift.", "With r²SCAN, VASP also relaxed the states that are stable or nearly so in a larger supercell, of 252 atoms whose images lie 14.5 Å apart, and corrected them likewise. That changed their energies by −0.01 eV at +1, −0.01 eV at 0, 0.00 eV at −1 and +0.02 eV at −2. The results include those changes, while the structures and the relaxation that follows a capture are the first cell's. Any other charge takes the change of the nearest one that was repeated. Counting from the valence-band top, the first cell alone gave (+1/0) at 3.52 eV; (0/−1) at 4.38 eV; (−1/−2) at 6.52 eV.", "At a charge of +1, it has 4 O at 1.70 Å, where Si had 4 O at 1.62 Å. At a charge of 0, with one unpaired electron and 95% of the atoms' spin on one V, it has 4 O at 1.77 Å, where Si had 4 O at 1.62 Å. At a charge of −1, with two unpaired electrons and 94% of the atoms' spin on one V, it has 4 O at 1.84 Å, where Si had 4 O at 1.62 Å. At a charge of −2, with three unpaired electrons and 90% of the atoms' spin on one V, it has 4 O at 1.90 Å, where Si had 4 O at 1.62 Å.", "At a charge of +1 the defect can capture an electron from the conduction-band bottom, which frees 3.72 eV. The atoms then move, by 1.8 amu^½ Å in mass-weighted distance, and give 1.11 eV to phonons, so the emission peaks at 2.61 eV. Of that relaxation, 0.35 eV is the correction for the cell's size, mostly for the ions' polarisation beyond it. The motion and its forces are only those within the cell. By the forces that set off that motion, the phonons' mean energy is 91 meV, and so the Huang–Rhys factor is 12. That makes the band 0.75 eV wide at half its height in the cold, and 0.77 eV at 300 K. The two states' parabolas cross 1.5 eV up, which is the classical barrier to capture without light. Any error in HSE06's gap passes into these energies. Stiff modes rule the phonons' mean energy, so the Huang–Rhys factor is a lower bound. This isn't the light of a transition within V's own d or f shells, which wasn't calculated. The electron is taken from its band's edge, though by this method it first traps itself in this crystal, by 0.55 eV, which would lower the zero-phonon line by as much. In our tests of an earlier version of this method in GaN, emission peaks were 0.15 to 0.9 eV too low, or 4 to 26% of its gap.", "Where V has a partly filled d or f shell, its levels are less sure, since r²SCAN misplaces such a shell.", "These numbers aren't settled, and are only for information. With the Fermi level at the valence-band top, the formation energy came out at 19.70 eV at a charge of −3.", "O₂ is taken as no richer than at 1000 K and 1 bar, and all else is at 0 K. With the Fermi level less than 2.60 eV above the valence-band top, or less than 1.93 eV below the conduction-band bottom, its energy is below zero, so it would form until it had pushed the Fermi level back.", "HSE06 often makes so wide a gap too narrow, by a few tenths of an eV or, in the widest, by over 2 eV, so levels may lie further from one edge or both than is given, and one just inside the true gap may be missed. The edges' error also passes into the formation energies of charged states, and of those with a shallow or localised carrier.", "The chemical potentials rest on energies at 0 K in r²SCAN, by our DFT code, of the elements, the host and any competing phases, each relaxed within its symmetry and searched for lower magnetic states in small cells. Those phases were picked from lists of known and predicted crystals by earlier calculations and learned potentials' estimates, so one may have been missed. Unmeasured cells that seem to be only the host with a little of the guest weren't counted.", "The formation energy depends only on the difference between the two chemical potentials, and other pairs may give the same."], "on HSE06": ["Our DFT code then relaxed the perfect cell and five of the defect's structures in HSE06, on the same lattice. The perfect cell's atoms moved by up to 0.01 Å, which gained 0.07 eV, and the defect's structures were given the same moves beforehand. The valence-band top and the gap of 7.24 eV are HSE06's by our DFT code for the crystal's own cell, whose atoms were relaxed likewise, but on a k-mesh and with its symmetry kept. That hardly changed the gap.", "At each structure's end our DFT code searched for a lower electronic state, with the net spin free. The atoms were held in that search, so it can miss a state that is lower only once they have moved. For the states that count it found none more than 0.03 eV lower.", "With r²SCAN, VASP also relaxed the states that are stable or nearly so in a larger supercell, of 252 atoms whose images lie 14.5 Å apart, and corrected them likewise. That changed their energies by −0.01 eV at +1, −0.01 eV at 0, 0.00 eV at −1 and +0.02 eV at −2. HSE06 wasn't run in that cell, and its energies at those charges are given the same changes. Any other charge takes the change of the nearest one that was repeated.", "Counting from the valence-band top, the study from r²SCAN's energies, in the same gap, has (+1/0) at 3.52 eV; (0/−1) at 4.39 eV; (−1/−2) at 6.54 eV.", "At a charge of +1, it has 4 O at 1.67 Å, where Si had 4 O at 1.62 Å. At a charge of 0, with one unpaired electron and 87% of the atoms' spin on one V, it has 4 O at 1.74 Å, where Si had 4 O at 1.62 Å. At a charge of −1, with two unpaired electrons and 86% of the atoms' spin on one V, it has 4 O at 1.82 Å, where Si had 4 O at 1.62 Å. At a charge of −2, with three unpaired electrons and 83% of the atoms' spin on one V, it has 4 O at 1.90 Å, where Si had 4 O at 1.62 Å.", "In HSE06 some of the charge is in a band at a charge of −3, so that state is left out.", "The defect's own relaxation in HSE06 gained 0.05 eV at +1, 0.04 eV at 0, 0.03 eV at −1 and 0.02 eV at −2.", "Of that relaxation, 0.36 eV is the correction for the cell's size, mostly for the ions' polarisation beyond it. The motion and its forces are only those within the cell. That makes the band 0.85 eV wide at half its height in the cold, and 0.87 eV at 300 K. The two states' parabolas cross 1.5 eV up, which is the classical barrier to capture without light. Any error in HSE06's gap passes into these energies. Stiff modes rule the phonons' mean energy, so the Huang–Rhys factor is a lower bound. This isn't the light of a transition within V's own d or f shells, which wasn't calculated. This hybrid's light, as it's calculated here, wasn't checked against measurement.", "Where V has a partly filled d or f shell, its levels are less sure, since its starting structures and spins come from semilocal functionals, and a hybrid too can misplace such a shell.", "HSE06 often makes so wide a gap too narrow, by a few tenths of an eV or, in the widest, by over 2 eV, so levels may lie further from one edge or both than is given, and one just inside the true gap may be missed."], "on DD-RSH-CAM": ["Our DFT code then relaxed the perfect cell and five of the defect's structures in DD-RSH-CAM, on the same lattice. The perfect cell's atoms moved by up to 0.01 Å, which gained 0.30 eV, and the defect's structures were given the same moves beforehand. The valence-band top and the gap of 8.89 eV are DD-RSH-CAM's by our DFT code for the crystal's own cell, whose atoms were relaxed likewise, but on a k-mesh and with its symmetry kept. That narrowed the gap by 0.03 eV. DD-RSH-CAM's share of exact exchange falls from 100% at short range to 27% at long range, which is the inverse of the crystal's electronic permittivity, and is half way between at 0.3 Å. Where a band edge is made of d levels whose shell isn't full, DD-RSH-CAM's gap can be far too wide: by 1 to 3 eV in the monoxides from MnO to NiO (Liu et al., 2020, J. Phys.: Condens. Matter 32, 015502). In our tests it is 0.7 eV too wide in TiO₂, whose shell is empty, and in LiCoO₂, whose cobalt has no moment, it is 6.5 eV where HSE06 gives 4.2.", "At each structure's end our DFT code searched for a lower electronic state, with the net spin free. The atoms were held in that search, so it can miss a state that is lower only once they have moved. For the states that count it found none more than 0.03 eV lower.", "With r²SCAN, VASP also relaxed the states that are stable or nearly so in a larger supercell, of 252 atoms whose images lie 14.5 Å apart, and corrected them likewise. That changed their energies by −0.01 eV at +1, −0.01 eV at 0, 0.00 eV at −1 and +0.02 eV at −2. DD-RSH-CAM wasn't run in that cell, and its energies at those charges are given the same changes. Any other charge takes the change of the nearest one that was repeated.", "Counting from the valence-band top, the study from r²SCAN's energies, in HSE06's gap of 7.2 eV, has (+1/0) at 3.52 eV; (0/−1) at 4.39 eV; (−1/−2) at 6.54 eV. That puts (+1/0) 3.72 eV, (0/−1) 2.85 eV and (−1/−2) 0.70 eV below HSE06's conduction-band bottom.", "At a charge of +1, it has 4 O at 1.66 Å, where Si had 4 O at 1.61 Å. At a charge of 0, with one unpaired electron and 89% of the atoms' spin on one V, it has 4 O at 1.74 Å, where Si had 4 O at 1.61 Å. At a charge of −1, with two unpaired electrons and 88% of the atoms' spin on one V, it has 4 O at 1.82 Å, where Si had 4 O at 1.61 Å. At a charge of −2, with three unpaired electrons and 86% of the atoms' spin on one V, it has 4 O at 1.90 Å, where Si had 4 O at 1.61 Å. At a charge of −3, with four unpaired electrons and 64% of the atoms' spin on one V, it has 4 O at 1.91 Å, where Si had 4 O at 1.61 Å.", "The defect's own relaxation in DD-RSH-CAM gained 0.07 eV at +1, 0.04 eV at 0, 0.01 eV at −1, 0.04 eV at −2 and 0.51 eV at −3.", "At a charge of −1 the defect can capture a hole from the valence-band top, which frees 4.71 eV. The atoms then move, by 1.7 amu^½ Å in mass-weighted distance, and give 1.25 eV to phonons, so the emission peaks at 3.46 eV. Of that relaxation, 0.36 eV is the correction for the cell's size, mostly for the ions' polarisation beyond it. The motion and its forces are only those within the cell. By the forces that set off that motion, the phonons' mean energy is 98 meV, and so the Huang–Rhys factor is 13. That makes the band 0.83 eV wide at half its height in the cold, and 0.84 eV at 300 K. The two states' parabolas cross 2.4 eV up, which is the classical barrier to capture without light. Any error in DD-RSH-CAM's gap passes into these energies. Stiff modes rule the phonons' mean energy, so the Huang–Rhys factor is a lower bound. This isn't the light of a transition within V's own d or f shells, which wasn't calculated. This hybrid's light, as it's calculated here, wasn't checked against measurement.", "Where V has a partly filled d or f shell, its levels are less sure, since its starting structures and spins come from semilocal functionals, and a hybrid too can misplace such a shell. That near the conduction-band bottom, and at so high a charge, (−2/−3) may not lie in the gap at all, given the error of the correction for the cell's size.", "In the study in r²SCAN, the last electron at a charge of −3 is bound hardly more deeply, if at all, than one that traps itself in the perfect crystal, which gains 0.55 eV with its self-interaction avoided. So it may belong or pass to the host, and that charge may not be stable."]}, "run_times": ["HSE06 single point, with a search for lower states, in our DFT code, 2 runs (96 atoms): 658 to 2,824 s each on 8 vCPUs (AMD EPYC, Intel Xeon).", "HSE06 relaxation, with a search for lower states, in our DFT code, 6 runs (96 atoms): 410 to 5,105 s each on 8 vCPUs (AMD EPYC, Intel Xeon).", "HSE06 band edges of the host in our DFT code (12 atoms): 18 s on 16 vCPUs (AMD EPYC).", "HSE06 relaxation of the host's own cell in our DFT code (12 atoms): 39 s on 8 vCPUs (AMD EPYC).", "HSE06 band edges of the host in our DFT code (12 atoms): 88 s on 8 vCPUs (Intel Xeon).", "DD-RSH-CAM single point, with a search for lower states, in our DFT code, 2 runs (96 atoms): 839 to 2,518 s each on 8 vCPUs (AMD EPYC, Intel Xeon).", "DD-RSH-CAM relaxation, with a search for lower states, in our DFT code, 6 runs (96 atoms): 620 to 9,723 s each on 8 vCPUs (AMD EPYC, Intel Xeon).", "DD-RSH-CAM band edges of the host in our DFT code (12 atoms): 33 s on 16 vCPUs (AMD EPYC).", "DD-RSH-CAM relaxation of the host's own cell in our DFT code (12 atoms): 637 s on 8 vCPUs (Intel Xeon).", "DD-RSH-CAM band edges of the host in our DFT code (12 atoms): 148 s on 8 vCPUs (Intel Xeon).", "HSE06 single point of a reference in our DFT code, 2 runs (1 to 2 atoms): 11 to 21 s each on 8 vCPUs (AMD EPYC).", "r²SCAN single point, with a search for lower states, in our DFT code, 5 runs (96 atoms): 58 to 336 s each on 8 vCPUs (AMD EPYC, Intel Xeon).", "r²SCAN single point of a reference in our DFT code, 2 runs (1 to 2 atoms): 3 s each on 8 vCPUs (AMD EPYC).", "G₀W₀ of the host in our DFT code (12 atoms): 10 s on 16 vCPUs (AMD EPYC).", "G₀W₀ of a doped supercell in our DFT code (96 atoms): 71 s on 16 vCPUs (Intel Xeon)."]}